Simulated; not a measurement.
{"formula": "Mg2InAl", "space_group": "P4/mmm", "property": "relaxed structure and formation energy", "method": {"name": "r²SCAN", "program": "dft", "known_error": "On alloys and other crystals with few anions or none in our tests, it missed measured formation enthalpies by 0.05 eV per atom and volumes by 1.5% on average. Its competing phases and elements may have used any of our builds. Put on one zero, their energies agreed within 0.13 meV per atom in nine of ten, but about one magnetic run in fifty ended in another state."}, "notes": ["A learned potential took the relaxation's first steps, and DFT finished it. No distortion of lower symmetry was looked for, except any that an order of spins or orbitals brings, so the crystal may be unstable against one.", "The hull is built from a list of measured and predicted phases of these elements, in the same method. Most of those were relaxed by a learned potential and then loosely by DFT, which in a few left the potential's cell as it was.", "The states at the Fermi level are averaged over about 0.1 eV.", "The formation energy is relative to hcp Mg, tetragonal In and fcc Al.", "Our list of phases has no other structure of this formula, so none was compared."], "structure": {"cell": {"a": 3.108, "c": 8.612}, "sites": [["Mg", "2g", 0, 0, 0.2653], ["In", "1c", 0.5, 0.5, 0], ["Al", "1d", 0.5, 0.5, 0.5]], "relaxed_in": "r²SCAN", "before_relaxation": {"source": "a calculated one from the Alexandria database", "space_group": "P4/mmm", "cell": {"a": 3.131, "c": 8.69}, "sites": [["Mg", "2g", 0, 0, 0.263], ["In", "1c", 0.5, 0.5, 0], ["Al", "1d", 0.5, 0.5, 0.5]]}}, "values": {"formation_energy_eV_per_atom": -0.052, "energy_above_hull_meV_per_atom": 45, "cohesive_energy_eV_per_atom": 2.4, "band_gap_eV": 0.0, "states_at_fermi_level_per_eV_per_atom": 0.36, "unenhanced_sommerfeld_coefficient_mJ_per_K2_per_mol_of_atoms": 0.85, "density_g_per_cm3": 3.8, "volume_Å3_per_atom": 20.8, "magnetic_order": "none", "dimensions_of_bonding": 3, "is_polar": false, "nearest_neighbours_Å": {"Mg–Al": 2.99, "In–In": 3.11}, "neighbours": {"Mg": "4 Al at 2.99 Å, 4 Mg at 3.11 Å and 4 In at 3.17 Å [cuboctahedron]", "In": "4 In at 3.11 Å and 8 Mg at 3.17 Å [cuboctahedron]", "Al": "8 Mg at 2.99 Å and 4 Al at 3.11 Å [cuboctahedron]"}, "lowest_mixture_of_other_formulas": [{"formula": "Mg2In", "space_group": "P-62m", "share_of_atoms": 0.75, "formation_energy_eV_per_atom": -0.13, "structure_is_from": "the Materials Project"}, {"formula": "Al", "share_of_atoms": 0.25}], "energy_above_that_mixture_meV_per_atom": 45}, "notes_on_the_results": {"notes": ["No lower state came from starting with parallel or opposed spins."]}, "run_times": {"relaxation_and_ground_state": ["The learned potential PET-MAD, first guess at the structure, which DFT may not use (4 atoms): 11 s on 4 vCPUs (Intel Xeon).", "r²SCAN single point, 10 runs: from 3 s (4 atoms, 384 k-points, light settings) to 8 s (8 atoms, 200 k-points, spin-polarised, light settings) on 4 vCPUs (AMD EPYC), summing to 51 s.", "r²SCAN relaxation (4 atoms, 432 k-points, 5 steps): 4 s on 4 vCPUs (AMD EPYC).", "r²SCAN relaxation (4 atoms, 2,560 k-points, 5 steps): 8 s on 16 vCPUs (AMD EPYC).", "r²SCAN single point with band energies (4 atoms, 486 k-points, bands at 247 k-points): 4 s on 4 vCPUs (AMD EPYC).", "Together these used 6.8 vCPU-minutes."]}}